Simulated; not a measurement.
{"material": "amorphous SiO₂/largely crystalline HfO₂ with an oxide layer of 75% Zr and 25% Sc", "family": "dipole layers between amorphous silica and largely crystalline hafnia", "design": {"dopant": "Zr", "codopant": "Sc", "share": 25}, "added_cations_1e14_per_cm2": {"Sc": 1.81, "Zr": 5.44}, "method": "Learned potentials made this structure. NEP89 quenched the two films, and PET-MAD relaxed them, and then, with every mass set to 25 u, melted the middle of the stack at 5000 K, held it at 3200 K for 4.5 ps, cooled it to 1400 K in 9 ps and then to 100 K, and relaxed it. r²SCAN at 500 eV (PAW, Γ point, dipole correction) then relaxed it for up to 12 steps, towards 0.12 eV/Å. Atoms tagged 0 stayed where the potentials put them, and those tagged 2 moved as one body. The undoped stacks' and crystalline oxides' values were calculated beforehand in the DFT code, with the same PAW files. A threshold shift is the vacuum step of a blank, which is the same stack with a layer of HfO₂, less this stack's.", "check_against_measurements": "This method missed its check: for six elements, differences between mean shifts were 0.32 V off, where 0.25 was allowed and predicting no change gives 0.44. That supports a large change's direction, and not its size. The other quantities are unchecked. Measured with Sc alone, in other stacks: −0.05 V for a whole film of its oxide, with fixed charge taken out (Adachi et al., ECS Transactions 11(4), 157, 2007). No measured shift was compared for Zr.", "limits": "There is no silicon channel, gate metal or fixed charge, and the layer was put at the interface by hand. The potentials have no explicit long-range electrostatics. PET-MAD's energies favour large dipoles more than r²SCAN's do, so it probably exaggerates differences between layers. The slab's free faces can set its gap. The melt's height is fixed by an assumed volume for each oxide, which the added thickness mostly repeats.", "note": "This is one small glass. Its step scatters from glass to glass by 0.6 to 1.2 V, depending on the layer, so only the mean of many is a prediction. A state's shares are as the DFT code divides it among the atoms, and another division would give other shares.", "zero_of_the_shifts": "The blank only adds HfO₂ to HfO₂, which should shift nothing, yet its vacuum step lies 0.26 ± 0.05 V from that of the stack with no layer, for an unknown cause. So the zero of these shifts is unsure by about that much, and those from the blank were mostly more negative than the measured ones. This layer's mean shift is negative from the blank and positive from the stack with no layer, so the calculation doesn't show which way it moves a threshold.", "threshold_shift_of_all_cells_V": {"mean": -0.095, "standard_error": 0.066, "cells": 127, "mean_from_the_stack_with_no_layer": 0.167}, "r2SCAN": {"vacuum_step_hafnia_less_silica_eV": -1.898, "slab_gap_eV": 3.936, "highest_filled_state_shares": {"O": 0.95, "Si": 0.02, "Hf": 0.01, "Zr": 0.02, "Sc": 0.0}, "lowest_empty_state_shares": {"O": 0.4, "Si": 0.0, "Hf": 0.55, "Zr": 0.04, "Sc": 0.01}, "threshold_shift_V": 1.164, "largest_force_left_eV_per_angstrom": 0.034, "dopants": {"Sc": {"effective_coordination_number": 5.54, "oxygen_bond_angstrom": 2.097, "share_of_its_oxygens_on_Si": 0.42, "share_of_its_oxygens_on_Hf": 0.67}, "Zr": {"effective_coordination_number": 5.39, "oxygen_bond_angstrom": 2.088, "share_of_its_oxygens_on_Si": 0.34, "share_of_its_oxygens_on_Hf": 0.72}}, "Si_O_Si_bridges": 41, "oxygens_on_one_Si": 14, "O_O_bonds": 0}, "structure_from_the_learned_potentials": {"cell_angstrom": [10.5, 10.5, 29.0], "elements": "O O Si O O O O O O O Si O O O Si Si O O Si Si O O Si Si O O Si O Si Si O Si Si Si Si Si O Si Si O Si O Si O O O O O Si O O O O O O Si O O O O O O O Si O O Si O O O O O O Hf Hf Hf O O O Hf O O O O O Hf O O O Hf Hf Hf O O O Hf O O O O O Hf O O O O O O O Hf O O O O Hf O Hf O O Hf Hf O O O Hf O O O O O Hf O Hf Hf Hf Hf O Hf O O O Hf O Hf Zr O O O O O O Zr Zr O O Zr Zr O O O O O Sc O Sc O Zr", "tags": "10100010110100101111011010000011100011111111101011110000100000100001011122112221211122111112122221211212212122121111121221112222222111121112222111111111111111111111111", "positions_angstrom": [[8.698, 8.584, 10.245], [10.096, 2.97, 6.166], [1.516, 9.934, 11.451], [10.276, 7.886, 8.289], [8.275, 9.634, 7.645], [0.673, 5.413, 7.407], [8.359, 4.686, 10.467], [6.567, 9.819, 5.5], [1.059, 6.261, 9.84], [0.586, 8.663, 11.614], [7.968, 6.648, 6.514], [5.09, 6.067, 13.583], [10.433, 0.871, 7.71], [6.603, 4.826, 8.507], [5.894, 6.665, 12.329], [10.237, 1.318, 6.155], [1.846, 4.852, 12.06], [8.186, 4.703, 13.32], [7.244, 1.982, 11.444], [2.254, 5.563, 10.669], [8.426, 7.992, 5.659], [2.67, 2.52, 11.265], [5.522, 6.053, 15.189], [3.906, 7.888, 8.065], [3.247, 6.748, 11.111], [9.047, 0.356, 5.531], [1.273, 0.52, 8.541], [5.052, 3.951, 6.685], [8.095, 9.594, 6.033], [8.754, 8.41, 8.597], [6.285, 3.225, 10.882], [3.828, 8.226, 10.996], [3.004, 2.833, 9.656], [2.573, 0.771, 6.001], [4.541, 2.48, 7.136], [5.128, 10.182, 6.166], [3.041, 9.443, 11.655], [7.694, 1.037, 17.846], [9.526, 8.345, 11.7], [7.955, 2.106, 12.929], [6.767, 4.623, 10.159], [5.204, 8.135, 11.849], [1.382, 3.286, 12.008], [2.933, 4.472, 9.651], [0.743, 2.9, 13.466], [2.347, 10.496, 7.437], [6.45, 0.587, 11.437], [4.578, 6.407, 7.916], [9.301, 3.405, 10.109], [0.132, 3.292, 10.984], [5.99, 5.799, 10.976], [8.474, 2.027, 10.344], [7.896, 7.128, 8.084], [5.435, 1.147, 6.848], [3.135, 2.264, 6.34], [9.962, 4.317, 7.128], [8.81, 9.485, 12.704], [4.354, 2.448, 8.742], [2.32, 7.533, 7.826], [6.473, 6.124, 6.157], [8.878, 5.3, 6.404], [1.109, 0.936, 5.32], [4.147, 8.591, 9.479], [0.96, 6.769, 8.301], [9.624, 3.639, 8.575], [4.681, 8.892, 7.051], [5.628, 5.337, 7.308], [1.812, 2.037, 8.916], [3.78, 10.468, 5.242], [9.612, 6.935, 12.419], [2.023, 7.109, 16.205], [1.198, 10.23, 9.889], [5.674, 5.671, 21.748], [6.929, 2.169, 23.329], [6.145, 5.756, 19.659], [5.627, 2.194, 19.558], [8.397, 5.673, 21.934], [5.675, 2.169, 21.747], [5.637, 0.42, 23.704], [8.58, 7.649, 18.22], [5.635, 7.426, 23.703], [4.508, 0.369, 19.995], [6.994, 0.41, 19.2], [10.334, 6.672, 17.588], [0.382, 3.921, 23.696], [9.514, 7.421, 22.222], [2.583, 4.011, 16.718], [9.964, 7.44, 19.997], [4.477, 3.842, 20.181], [9.144, 3.21, 14.133], [0.546, 9.445, 19.658], [6.931, 9.168, 23.329], [9.791, 0.439, 20.208], [3.15, 2.172, 21.943], [5.678, 9.166, 21.746], [9.512, 3.921, 22.221], [0.383, 0.42, 23.696], [8.276, 3.504, 15.894], [8.399, 9.17, 21.935], [1.596, 3.707, 19.796], [1.911, 0.051, 16.432], [4.261, 7.424, 22.234], [6.898, 3.836, 19.581], [8.079, 7.419, 23.752], [2.824, 3.921, 23.756], [1.597, 0.776, 19.196], [5.636, 3.923, 23.704], [7.231, 7.551, 19.912], [8.076, 3.921, 23.748], [1.674, 9.17, 23.329], [9.556, 3.951, 20.126], [0.382, 7.421, 23.696], [9.894, 9.311, 18.044], [7.776, 5.778, 18.214], [5.832, 9.062, 19.602], [6.623, 2.296, 17.65], [0.152, 2.218, 19.601], [0.425, 5.665, 21.74], [7.687, 0.159, 16.499], [1.675, 5.669, 23.328], [6.931, 5.671, 23.329], [6.874, 8.615, 17.732], [4.602, 7.458, 20.047], [10.286, 5.164, 14.929], [9.512, 0.422, 22.223], [3.147, 9.174, 21.943], [2.823, 0.422, 23.758], [3.148, 5.673, 21.942], [0.422, 2.169, 21.741], [8.078, 0.42, 23.751], [4.263, 0.422, 22.235], [3.952, 2.298, 18.148], [0.976, 5.344, 16.441], [5.815, 9.362, 16.199], [3.199, 0.196, 17.984], [4.264, 3.923, 22.232], [10.402, 4.188, 17.823], [3.17, 4.227, 18.704], [4.491, 9.11, 17.969], [0.424, 9.166, 21.741], [8.395, 2.17, 21.935], [1.676, 2.17, 23.328], [2.822, 7.421, 23.757], [0.298, 5.512, 19.513], [4.23, 2.759, 16.03], [7.226, 7.381, 12.828], [6.714, 9.632, 14.409], [0.442, 9.541, 14.678], [2.101, 5.967, 18.692], [4.703, 5.605, 18.243], [9.83, 1.313, 14.975], [8.694, 6.367, 14.104], [0.738, 8.667, 16.499], [9.075, 1.856, 18.199], [4.709, 0.553, 16.402], [8.864, 9.997, 14.775], [8.265, 3.843, 17.79], [3.052, 2.047, 14.736], [5.086, 4.53, 15.637], [9.153, 8.226, 15.794], [1.265, 0.554, 12.542], [4.839, 7.408, 15.954], [3.536, 7.277, 17.802], [2.034, 8.813, 18.401], [6.758, 9.458, 12.422], [7.089, 6.332, 15.376], [1.299, 0.976, 14.485]]}, "structure_after_r2SCAN": {"cell_angstrom": [10.5, 10.5, 29.0], "elements": "O O Si O O O O O O O Si O O O Si Si O O Si Si O O Si Si O O Si O Si Si O Si Si Si Si Si O Si Si O Si O Si O O O O O Si O O O O O O Si O O O O O O O Si O O Si O O O O O O Hf Hf Hf O O O Hf O O O O O Hf O O O Hf Hf Hf O O O Hf O O O O O Hf O O O O O O O Hf O O O O Hf O Hf O O Hf Hf O O O Hf O O O O O Hf O Hf Hf Hf Hf O Hf O O O Hf O Hf Zr O O O O O O Zr Zr O O Zr Zr O O O O O Sc O Sc O Zr", "tags": "10100010110100101111011010000011100011111111101011110000100000100001011122112221211122111112122221211212212122121111121221112222222111121112222111111111111111111111111", "positions_angstrom": [[8.66, 8.553, 10.235], [10.096, 2.97, 6.166], [1.473, 9.874, 11.397], [10.276, 7.886, 8.289], [8.275, 9.634, 7.645], [0.673, 5.413, 7.407], [8.332, 4.633, 10.473], [6.567, 9.819, 5.5], [1.029, 6.244, 9.834], [0.584, 8.574, 11.564], [7.968, 6.648, 6.514], [5.037, 5.99, 13.46], [10.433, 0.871, 7.71], [6.603, 4.826, 8.507], [5.859, 6.613, 12.238], [10.237, 1.318, 6.155], [1.795, 4.816, 12.033], [8.077, 4.607, 13.229], [7.2, 1.906, 11.334], [2.22, 5.539, 10.656], [8.426, 7.992, 5.659], [2.68, 2.508, 11.267], [5.463, 5.939, 15.055], [3.906, 7.888, 8.065], [3.207, 6.73, 11.099], [9.047, 0.356, 5.531], [1.273, 0.52, 8.541], [5.052, 3.951, 6.685], [8.095, 9.594, 6.033], [8.754, 8.41, 8.597], [6.248, 3.171, 10.825], [3.785, 8.206, 10.985], [3.011, 2.821, 9.659], [2.573, 0.771, 6.001], [4.541, 2.48, 7.136], [5.128, 10.182, 6.166], [3.0, 9.413, 11.668], [7.636, 0.899, 17.669], [9.526, 8.26, 11.649], [7.885, 1.986, 12.83], [6.747, 4.576, 10.132], [5.173, 8.094, 11.81], [1.366, 3.24, 11.988], [2.913, 4.457, 9.642], [0.731, 2.844, 13.444], [2.347, 10.496, 7.437], [6.407, 0.514, 11.263], [4.578, 6.407, 7.916], [9.279, 3.366, 10.09], [0.092, 3.224, 10.99], [5.931, 5.756, 10.891], [8.447, 1.984, 10.263], [7.896, 7.128, 8.084], [5.435, 1.147, 6.848], [3.135, 2.264, 6.34], [9.962, 4.317, 7.128], [8.8, 9.413, 12.612], [4.354, 2.448, 8.742], [2.32, 7.533, 7.826], [6.473, 6.124, 6.157], [8.878, 5.3, 6.404], [1.109, 0.936, 5.32], [4.126, 8.596, 9.481], [0.96, 6.769, 8.301], [9.624, 3.639, 8.575], [4.681, 8.892, 7.051], [5.628, 5.337, 7.308], [1.806, 2.019, 8.946], [3.78, 10.468, 5.242], [9.607, 6.839, 12.345], [1.959, 6.977, 15.981], [1.191, 10.147, 9.834], [5.594, 5.535, 21.508], [6.849, 2.033, 23.09], [6.078, 5.634, 19.434], [5.548, 2.066, 19.334], [8.318, 5.537, 21.695], [5.595, 2.034, 21.508], [5.557, 0.284, 23.465], [8.514, 7.51, 17.982], [5.556, 7.29, 23.464], [4.428, 0.242, 19.767], [6.926, 0.27, 19.014], [10.276, 6.54, 17.366], [0.302, 3.786, 23.456], [9.434, 7.286, 21.983], [2.521, 3.854, 16.49], [9.887, 7.312, 19.768], [4.393, 3.698, 19.95], [9.081, 3.126, 14.007], [0.479, 9.317, 19.426], [6.851, 9.032, 23.09], [9.726, 0.304, 19.977], [3.07, 2.036, 21.704], [5.598, 9.031, 21.506], [9.432, 3.786, 21.982], [0.303, 0.285, 23.457], [8.2, 3.394, 15.748], [8.319, 9.035, 21.696], [1.527, 3.585, 19.564], [1.855, -0.071, 16.243], [4.182, 7.288, 21.994], [6.818, 3.709, 19.383], [7.999, 7.284, 23.513], [2.744, 3.786, 23.516], [1.53, 0.648, 18.963], [5.556, 3.788, 23.465], [7.155, 7.426, 19.701], [7.997, 3.786, 23.508], [1.594, 9.034, 23.09], [9.478, 3.811, 19.88], [0.302, 7.286, 23.457], [9.836, 9.185, 17.822], [7.73, 5.643, 18.032], [5.763, 8.926, 19.376], [6.575, 2.159, 17.465], [0.105, 2.078, 19.372], [0.345, 5.53, 21.5], [7.612, 0.015, 16.335], [1.596, 5.533, 23.088], [6.851, 5.536, 23.09], [6.802, 8.471, 17.522], [4.518, 7.324, 19.816], [10.204, 5.036, 14.761], [9.432, 0.286, 21.984], [3.067, 9.038, 21.704], [2.743, 0.286, 23.519], [3.068, 5.537, 21.702], [0.342, 2.034, 21.502], [7.998, 0.284, 23.511], [4.183, 0.286, 21.995], [3.893, 2.168, 17.92], [0.939, 5.204, 16.226], [5.752, 9.227, 15.987], [3.154, 0.072, 17.776], [4.184, 3.788, 21.993], [10.346, 4.06, 17.598], [3.101, 4.088, 18.47], [4.427, 8.981, 17.758], [0.344, 9.031, 21.502], [8.315, 2.035, 21.696], [1.596, 2.035, 23.088], [2.742, 7.286, 23.517], [0.229, 5.382, 19.269], [4.2, 2.615, 15.794], [7.213, 7.301, 12.708], [6.661, 9.551, 14.224], [0.372, 9.455, 14.509], [2.024, 5.823, 18.429], [4.635, 5.47, 18.029], [9.76, 1.223, 14.859], [8.634, 6.27, 13.994], [0.681, 8.522, 16.296], [9.021, 1.712, 17.992], [4.655, 0.42, 16.203], [8.812, 9.917, 14.646], [8.209, 3.707, 17.643], [3.044, 1.899, 14.5], [5.045, 4.411, 15.474], [9.1, 8.088, 15.602], [1.154, 0.534, 12.418], [4.75, 7.282, 15.791], [3.466, 7.151, 17.589], [1.97, 8.675, 18.182], [6.774, 9.393, 12.239], [7.02, 6.26, 15.272], [1.237, 0.894, 14.373]]}, "run_times": ["melt and quench of 2 cells with the learned potential PET-MAD, 64 runs (167 atoms): 2,352 to 5,204 s each on 4 vCPUs (AMD EPYC, Intel Xeon).", "r²SCAN relaxation, 128 runs (167 atoms): 99 to 1,208 s each on 16 vCPUs (AMD EPYC, Intel Xeon).", "HSE06 single point, 4 runs (167 atoms): 460 to 646 s each on 16 vCPUs (AMD EPYC)."]}